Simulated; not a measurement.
{"formula": "MoO(PO4)", "space_group": "P4/n", "property": "pair of antisites", "of": {"defect": "O and P on each other's sites", "ends_as": "another defect, in which an exchanged atom lies far from the site that it was given", "charge": 0}, "method": {"name": "r²SCAN+U+rVV10 (U = 2.7 eV on Mo) supercell, relaxed in a fixed cell", "program": "dft", "known_error": "It wasn't checked against measurement; in our tests larger cells changed it by up to 0.52 eV, and may change it by more where the two atoms aren't neighbours or leave their sites."}, "notes": ["Two nearby atoms of unlike elements, from among O and P, were exchanged in a ferromagnetic supercell of 112 atoms that repeats every 12.1 Å, and all atoms were relaxed in the fixed cell.", "Only the neutral defect was calculated, though in a crystal with a gap a charged one may cost less.", "An element's sites are numbered in the order in which the structure lists them.", "The remaining notes are on the crystal's structure and ground state.", "r²SCAN+U+rVV10 can choose the wrong magnetic order, or give one to a crystal that really has none.", "A U can give moments to a compound with one d electron that really has none, as it does the metal SrVO₃, and VO₂, whose ions really pair."], "caution": "Some of these results are doubtful; see the notes after them.", "values": {"energy_to_exchange_two_nearby_atoms_eV": 11.37}, "structure": {"origin_choice": 2, "cell": {"a": 6.181, "c": 4.162}, "sites": [["Mo", "2c", 0.25, 0.25, 0.3081], ["P", "2a", 0.25, 0.75, 0], ["O", "2c", 0.25, 0.25, 0.7127], ["O", "8g", 0.0578, 0.6863, 0.788]], "relaxed_in": "r²SCAN+U+rVV10 (U = 2.7 eV on Mo)", "starting_structure": "a calculated one from the Materials Project"}, "ground_state": {"method": "r²SCAN+U+rVV10", "program": "dft", "energy_above_hull_meV_per_atom": 0, "magnetic_order": "ferromagnetic", "kind_of_order_is_decided_in_this_method": false}, "notes_on_the_results": {"notes": ["Those differ slightly, which adds to the error of any difference between the runs, and can by itself fail a check.", "The cheapest pair that stays exchanged is O2–P (3.51 Å), whose exchange takes 11.37 eV.", "The exchanged P ends 1.2 Å and the exchanged O ends 0.9 Å from the site that it was given, so the energy is that of what the swap turns into, and not of a plain pair of antisites. The distances that shorten by 0.4 Å or more, to under 3.6 Å, are 2 O–P from 2.98 to 1.54 Å, 1 Mo–O from 3.35 to 2.72 Å, 1 Mo–P from 4.19 to 3.40 Å, 1 Mo–O from 4.22 to 3.56 Å, 1 O–P from 3.51 to 2.85 Å, 1 O–P from 3.51 to 3.03 Å and 7 more, which may include new bonds. In all, 2 O and 1 P move by 0.8 to 1.2 Å.", "The exchanged atoms' moments: O +0.4 μB, against +0.0 on its own site. Each is counted in a sphere whose size follows the atom's shortest bond, so part of a change can come from that. It changes the crystal's net moment by −2.00 μB. The crystal's gap in r²SCAN+U+rVV10 is 2.05 eV, and the swap leaves 1.0 electrons in it, about 0.6 eV above the valence band. Its empty levels lie down to about 0.2 eV under the conduction band, and further filled levels lie up to about 0.1 eV above the valence band.", "With a U, electrons can settle in several states. Those beside the swap weren't fully searched, and no start moved an electron between atoms, so a lower state may have been missed.", "A learned potential (PET-OMat) finds that O2–P (3.51 Å) goes back, so DFT started that pair from the undistorted crystal. Also relaxed: O1–P (3.31 Å), 0.12 eV higher; O2–P (3.42 Å), 2.06 eV higher. O2–P (1.53 Å) and O1–P (4.28 Å) don't count, since on relaxing one of the two atoms goes back to its own site, or to another site of its element, or a like atom takes the site that it left. But the exchange of O2–P (1.53 Å) then leaves another defect, with an atom of P 0.9 Å from the nearest P site. That takes only about 3.7 eV, on the relaxation's k-points and with no further check, so the crystal may disorder more easily than its swap suggests. The relaxation kept any symmetry that the pair has, which may be all that stops its atoms from going back.", "The remaining notes are on the crystal's structure and ground state.", "The magnetic order is undecided, since the lowest states are too close to rank with confidence.", "The gap depends on the order: in r²SCAN+U+rVV10 and on the same k-points, another state, with opposed spins and no net moment, has a gap that is 0.25 eV wider.", "The gap in r²SCAN+U+rVV10 may be too narrow, but a U on Mo or W can also open a gap in a crystal that is really a metal."]}, "run_times": {"this_property": ["The learned potential PET-OMat, relaxations of a supercell with an antisite pair, 2 runs (112 atoms): 2.5 min (2 defect positions) and 4.2 min (3 defect positions) on 16 vCPUs (AMD EPYC).", "r²SCAN+U+rVV10 relaxation in a fixed cell, 6 runs (112 atoms, 2×2×2 k-mesh, spin-polarised): from 2.0 min (6 steps) to 11 min (28 steps) on 16 vCPUs (AMD EPYC), summing to 33 min.", "r²SCAN+U+rVV10 single point, 2 runs (14 atoms, spin-polarised): 11 s (64 k-points) and 14 s (128 k-points) on 4 vCPUs (AMD EPYC).", "r²SCAN+U+rVV10 single point, 3 runs (112 atoms, 16 k-points, spin-polarised): 2.0 to 2.2 min each on 16 vCPUs (AMD EPYC), summing to 6.3 min.", "r²SCAN+U+rVV10 relaxation in a fixed cell (112 atoms, 2×2×2 k-mesh, spin-polarised, 26 steps): 1.7 h on 16 vCPUs (AMD EPYC).", "Together these used 39 vCPU-hours.", "Its runs, timed or not, include those on the perfect crystal."]}}